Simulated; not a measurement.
{"formula": "AsP2BrO8", "space_group": "C2/m", "property": "Bader charges", "method": {"name": "r²SCAN, with Bader's analysis of the density", "program": "our DFT code", "known_error": "In our tests on over 100 crystals, our DFT code's and VASP's mean charges of an element differed by 0.01 e in the median, and by about 0.3 e at most, in perchlorates, where our DFT code's match a calculation with all the electrons."}, "notes": ["Sites are numbered by element in the order of the structure's list, and are given only where an element's atoms differ by 0.05 e or more.", "A Bader charge is not an oxidation state: in a salt it's usually smaller, and in an alloy it also counts how the atoms share the space.", "Our own script averages the atoms' charges, and gives any maximum of the density on a bond between two like atoms of a non-metal or metalloid to those atoms.", "The remaining notes are on the crystal's structure and ground state.", "The gap in r²SCAN is typically 20 to 30% too narrow, by our tests."], "values": {"mean_charges_e": {"As": 3.1, "P": 3.9, "Br": 0.52, "O": -1.43}, "charges_of_unlike_sites_e": {"O1": -1.46, "O2": -1.39, "O3": -1.43}, "mean_basin_volumes_Å3": {"As": 5.4, "P": 2.9, "Br": 31.0, "O": 14.5}}, "structure": {"cell": {"a": 7.949, "b": 4.999, "c": 8.617, "beta": 100.93}, "sites": [["As", "2a", 0, 0, 0], ["P", "4i", 0.3173, 0, 0.8219], ["Br", "2c", 0, 0, 0.5], ["O", "4i", 0.2127, 0, 0.9556], ["O", "4i", 0.227, 0, 0.6544], ["O", "8j", 0.0626, 0.2512, 0.1516]], "relaxed_in": "r²SCAN", "starting_structure": "a calculated one from the Alexandria database"}, "ground_state": {"method": "r²SCAN", "program": "our DFT code", "energy_above_hull_meV_per_atom": 57, "magnetic_order": "none"}, "notes_on_the_results": {"notes": ["The basins leave out 6% of the cell, where the density is under 0.001 electrons per bohr³."]}, "run_times": {"this_property": ["Our DFT code, r²SCAN single point with Bader charges (12 atoms, 256 k-points): 31 s on 4 vCPUs (Intel Xeon)."]}}